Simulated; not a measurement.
{"formula": "V2WO6", "space_group": "P4_2/mnm", "property": "a calculation that gave no result", "of": {"calculation": "a search for hops corrected by DFT", "settings": {"ion": "O", "by": "vacancy", "directions": 1}}, "method": {"name": "a search for hops corrected by DFT, for the crystal as relaxed in r²SCAN+U (U = 1 eV on V and 3 eV on W)", "program": "UPET 0.3.1, and the DFT code"}, "notes": ["Those differ slightly, which adds to the error of any difference between the runs, and can by itself fail a check.", "The remaining notes are on the crystal's structure and ground state.", "In our tests on oxides, the gap in r²SCAN with a U missed measured ones by 0.5 eV on average, and was about as often too wide as too narrow.", "r²SCAN+U can choose the wrong magnetic order, or give one to a crystal that really has none."], "structure": {"cell": {"a": 4.627, "c": 8.963}, "sites": [["V", "4e", 0, 0, 0.3345], ["W", "2a", 0, 0, 0], ["O", "4f", 0.2924, 0.2924, 0], ["O", "8j", 0.3025, 0.3025, 0.3408]], "relaxed_in": "r²SCAN+U (U = 1 eV on V and 3 eV on W)", "starting_structure": "a measured one from the Crystallography Open Database"}, "ground_state": {"method": "r²SCAN+U", "program": "dft", "energy_above_hull_meV_per_atom": 0, "magnetic_order": "antiferromagnetic"}, "notes_on_the_results": {"notes": ["No barrier is given for O by vacancies, since DFT didn't settle the saddle in 10 steps from the learned potential's structure. The search ran in the learned potential PET-OMat, in a supercell of 72 atoms that repeats every 9.3 Å, with the crystal's lattice held. The vacancy is made by removing O²⁻, against a uniform background charge. As the potential relaxes it in this supercell, without DFT, the vacancy is lowest at O1. It is 0.08 eV higher at O2. In r²SCAN+U, O1 is the lowest, and O2 is 0.18 eV higher. Energies are counted from the vacancy's lowest form, and the potential's values, in the same supercell, are in brackets. Those values and all of the potential's other figures below come from structures that the potential relaxed and DFT didn't. The vacancy's hop calculated in r²SCAN+U is one from O1 to O2, of 2.79 Å, with its saddle at 0.70 eV (1.42). DFT's steps broke off before they had settled the saddle at 0.70 eV, so that energy is only the last step's, and is no result. The potential's own energies, on structures that it relaxed and DFT didn't, give 1.42 eV in this supercell. Taken as they stand, DFT's give a path in the ab plane at 0.70 eV. That figure comes from a run that broke down, so it is no result. The path also needs 1 other kind of hop, with a lower saddle, which only the potential calculated. In the supercell the potential has 1.42 eV for the saddle that limits its own easiest path, and on the same structures, with no atom moved, a second potential, MACE-MPA-0, has 1.09 eV."]}, "run_times": {"this_calculation": ["The learned potential PET-OMat, relaxations and nudged elastic bands for a vacancy's hops, then single points of the smaller cell in MACE-MPA-0 (71 atoms, at least 9 paths, minima and saddles relaxed again with 287 atoms): 12 min on 16 vCPUs (AMD EPYC).", "The learned potential PET-OMat, finite-difference Hessian to precondition DFT's steps, 3 runs (71 atoms): 37 to 39 s each on 4 vCPUs (AMD EPYC), summing to 1.9 min.", "r²SCAN+U single point, 16 runs (71 atoms, 9 k-points, spin-polarised, charged cell): 45 to 79 s each on 16 vCPUs (AMD EPYC), summing to 15 min.", "r²SCAN+U single point (71 atoms, 9 k-points, spin-polarised, charged cell): 2.7 min on 16 vCPUs (AMD EPYC).", "Together these used 8.0 vCPU-hours."]}}